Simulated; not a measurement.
{"formula": "Ni6O7", "space_group": "P-1", "property": "effective masses", "method": {"name": "r²SCAN+U without spin–orbit coupling or phonons, as the bare bands' conductivity masses, averaged over each edge's carriers at 300 K", "program": "The DFT code and BoltzTraP2 26.3.1"}, "notes": ["A carrier's mass is the harmonic mean over directions.", "The distance to the next band is the least at one k-point, among the states within 0.1 eV of the edge.", "The moments are held in their order, which a real crystal may have lost at 300 K. Another order, even of nearly the same energy, can halve or double a heavy mass.", "Values are capped at 50 mₑ. A heavier mass is only rough, and the interpolation's noise can make it far too light.", "These masses can depend strongly on the U, and with the same U two codes differed by a quarter in one of our tests. Real carriers in such a crystal may hop as small polarons, which are left out.", "The remaining notes are on the crystal's structure and ground state.", "In our tests on oxides of divalent Mn or Ni, the gap in r²SCAN with a U was mostly too narrow, by up to 1.8 eV.", "r²SCAN+U can choose the wrong magnetic order, or give one to a crystal that really has none."], "caution": "Some of these results are doubtful; see the notes after them.", "values": {"electron_mass_mₑ": 2.4, "electron_masses_by_direction_mₑ": {"at 5° from the normal to the ac plane": 1.0, "at 5° from a": 4.0, "normal to the ab plane": "over 50"}, "electron_density_of_states_mass_mₑ": 3.5, "effective_density_of_conduction_states_at_300_K_per_cm3": 1.6e+20, "distance_to_the_next_conduction_band_of_its_spin_eV": 0.0, "hole_mass_mₑ": 5.0, "hole_masses_by_direction_mₑ": {"at 5° from [1−10]": 2.4, "at 4° from [110]": 5.7, "at 3° from the normal to the ab plane": "over 50"}, "hole_density_of_states_mass_mₑ": 3.9, "effective_density_of_valence_states_at_300_K_per_cm3": 1.9e+20, "distance_to_the_next_valence_band_of_its_spin_eV": 0.14}, "structure": {"cell": {"a": 5.039, "b": 5.809, "c": 8.915, "alpha": 89.83, "beta": 83.59, "gamma": 73.02}, "sites": [["Ni", "1a", 0, 0, 0], ["Ni", "1c", 0, 0.5, 0], ["Ni", "2i", 0.1459, 0.2124, 0.7163], ["Ni", "2i", 0.2741, 0.9315, 0.4316], ["Ni", "2i", 0.2881, 0.4283, 0.4279], ["Ni", "2i", 0.4237, 0.1469, 0.1472], ["Ni", "2i", 0.4385, 0.6368, 0.1434], ["O", "2i", 0.0062, 0.2302, 0.5112], ["O", "2i", 0.1693, 0.4804, 0.2106], ["O", "2i", 0.1674, 0.9333, 0.1993], ["O", "2i", 0.2924, 0.1839, 0.9273], ["O", "2i", 0.3, 0.6673, 0.9326], ["O", "2i", 0.4573, 0.3624, 0.6301], ["O", "2i", 0.4665, 0.9065, 0.638]], "relaxed_in": "r²SCAN+U (U = 2.4 eV on Ni)", "starting_structure": "a calculated one from the Materials Project"}, "ground_state": {"method": "r²SCAN+U", "program": "dft", "energy_above_hull_meV_per_atom": 56, "magnetic_order": "antiferromagnetic"}, "notes_on_the_results": {"notes": ["Electrons: 1.01 mₑ at 5° from the normal to the ac plane, 4.00 at 5° from a and 73 normal to the ab plane, with a harmonic mean of 2.39. Their density-of-states mass, with all bands and valleys, is 3.45 mₑ. At the edge's own wavevector, the next band of its spin lies 0.03 eV higher. Among the states within 0.1 eV of the edge, that vertical distance falls to zero.", "Holes: 2.42 mₑ at 5° from [1−10], 5.73 at 4° from [110] and 61 at 3° from the normal to the ab plane, with a harmonic mean of 4.96. Their density-of-states mass, with all bands and valleys, is 3.89 mₑ. At the edge's own wavevector, the next band of its spin lies 0.29 eV lower. Among the states within 0.1 eV of the edge, that vertical distance falls to about 0.14 eV.", "The gap of these bands, 0.38 eV, is well under HSE06's, 1.69, but HSE06 can overstate the gaps of such compounds, so either may be the nearer.", "The real crystal may be a metal, without these band edges.", "The magnetic cell is twice as large as the crystal's primitive cell. That folds the bands, so the next band can be the same one, brought from another wavevector.", "The remaining notes are on the crystal's structure and ground state.", "Against the structure on which the magnetic orders were first compared, the lowest one's relaxation strains the crystal by up to 2.0% and shifts atoms by up to 0.10 Å."], "on_the_method": {"known_error": "We have no test on magnets or on bands as narrow as its holes', whose masses depend strongly on the functional and the U, and whose real carriers often hop as small polarons."}}, "run_times": {"this_property": ["r²SCAN+U single point with band energies, 9 runs (52 atoms, 224 k-points, spin-polarised): from 3.3 min (bands at 58 k-points) to 7.8 min (bands at 160 k-points) on 16 vCPUs (AMD EPYC), summing to 53 min.", "BoltzTraP2, band interpolation and Boltzmann transport (52 atoms, 18 bands, 576 irreducible k-points): 11 s on 4 vCPUs (AMD EPYC).", "Together these used 14 vCPU-hours."]}}